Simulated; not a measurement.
{"formula": "Rb2CdSnSe4", "space_group": "I-42m", "property": "refractive index and optical absorption", "method": {"name": "r²SCAN+rVV10 by independent particles, moved to HSE06's gap, without excitons, local fields, phonons or spin–orbit coupling", "program": "dft", "known_error": "In our tests on 54 crystals with direct gaps over 1.2 eV, it missed the refractive index measured below the gap by 3% on average, while Abbe numbers were about a quarter too high, and absorption near the edge was often only half the measured."}, "notes": ["The onsets share the error of HSE06's gap. In our tests on 150 semiconductors to which it gave 1 to 4 eV, HSE06 missed the measured gap by 0.3 eV on average, and was up to about 1 eV too narrow in ionic ones.", "The remaining notes are on the crystal's structure and ground state.", "The gap in r²SCAN+rVV10 is typically 20 to 30% too narrow, by our tests.", "With spin–orbit coupling a gap in r²SCAN+rVV10 is usually too narrow, so it needn't be nearer the real one than the gap without."], "caution": "Some of these results are doubtful; see the notes after them.", "values": {"refractive_index_at_long_wavelengths": 2.32, "electronic_permittivity": 5.39, "refractive_index_at_589_nm": 2.49, "refractive_index_at_589_nm_by_polarisation": {"across c": 2.41, "along c": 2.65}, "birefringence_at_long_wavelengths": 0.206, "birefringence_at_589_nm": 0.242, "abbe_number": null, "onset_of_direct_absorption_at_1_per_μm_eV": 2.73, "onset_above_band_gap_eV": 0.03, "onset_of_direct_absorption_at_10_per_μm_eV": 3.23, "direct_absorption_at_589_nm_per_μm": 0, "efficiency_of_an_ideal_solar_cell_0.5_μm_thick_by_direct_absorption_percent": 7.9}, "structure": {"cell": {"a": 8.259, "c": 7.007}, "sites": [["Rb", "4c", 0, 0.5, 0], ["Cd", "2a", 0, 0, 0], ["Sn", "2b", 0, 0, 0.5], ["Se", "8i", 0.1676, 0.1676, 0.2659]], "relaxed_in": "r²SCAN+rVV10", "starting_structure": "a calculated one, made by putting other elements into a structure from the Materials Project or the Crystallography Open Database and relaxing it with the learned potential PET-OMat"}, "ground_state": {"method": "r²SCAN+rVV10", "program": "dft", "energy_above_hull_meV_per_atom": 0, "magnetic_order": "none"}, "notes_on_the_results": {"notes": ["Every transition is moved up by 0.49 eV, which makes the least direct gap 2.70 eV, as in HSE06. That is also its band gap.", "The transition across r²SCAN+rVV10's least direct gap, at Γ, is allowed: its Kane energy 2|p|²/m is 4.08 eV, as a mean over polarisations (6.1 across c and 0.00 along c). That is summed over the 2 transitions within about 0.03 eV of the lowest.", "Some polarisation reaches 1 per μm at 2.72 eV, and at 3.12 eV all of them do, a spread of 0.41 eV. By axis, it is first reached at 2.72 eV across c and 3.12 eV along c.", "Up to 10 eV, the mean ε₂, smoothed by 0.1 eV, has peaks of 4.4 at 3.5 eV, 4.4 at 4.0 eV, 9.2 at 5.2 eV and 7.2 at 6.7 eV.", "The mean index rises by 0.1778 from 656 to 486 nm, for an Abbe number of 8.4, which doesn't count, since the crystal absorbs at or near those wavelengths.", "Sunlight (AM1.5G) offers 4.0 mA/cm² above the band gap of 2.70 eV, of which a film 500 nm thick on a mirror, with no reflection at its front, absorbs 3.6. With only the radiative loss of a perfect absorber with that gap, a film's efficiency would be 7.9%.", "Spin–orbit coupling, which is left out, narrows the least direct gap by 0.14 eV, and may move the onsets by as much."]}, "run_times": {"this_property": ["HSE06 single point with band energies (8 atoms, 45 k-points, bands at 7 k-points): 14 s on 16 vCPUs (AMD EPYC).", "r²SCAN+rVV10 single point with independent-particle optics (8 atoms, 4×4×4 k-mesh, 101 bands, k·p interpolation between the k-points): 85 s on 4 vCPUs (Intel Xeon).", "r²SCAN+rVV10 single point with independent-particle optics (8 atoms, 4×4×4 k-mesh, 1 k-point for the optics, 16 empty bands): 28 s on 4 vCPUs (Intel Xeon).", "Together these used 11 vCPU-minutes."]}}